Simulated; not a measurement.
{"formula": "MgH4C4O6", "space_group": "I222", "property": "band gap", "method": {"name": "HSE06, without phonons or spin–orbit coupling, but for the values that name the coupling", "program": "dft"}, "notes": ["HSE06's band edges were sought on its k-mesh, at points where the ground state's bands lie at or near their edges, and where its own levels pointed to a narrower gap. So a place that symmetry doesn't fix is usually taken from those bands, and is only rough.", "Coordinates of k are in the reciprocal axes of the conventional cell.", "The remaining notes are on the crystal's structure and ground state.", "Another structure of this formula may hold other molecules, as an isomer does, and then isn't a form of the same compound."], "caution": "The crystal's structure or ground state is in some doubt; see the notes after the results.", "structure": {"cell": {"a": 5.014, "b": 9.224, "c": 11.443}, "sites": [["Mg", "4i", 0, 0, 0.2143], ["H", "8k", 0.1712, 0.3632, 0.0775], ["H", "8k", 0.13, 0.3402, 0.6188], ["C", "8k", 0.0478, 0.2673, 0.0639], ["C", "8k", 0.195, 0.2774, 0.8571], ["O", "8k", 0.192, 0.1372, 0.0895], ["O", "8k", 0.1977, 0.1014, 0.3466], ["O", "8k", 0.2194, 0.3392, 0.3117]], "relaxed_in": "r²SCAN", "starting_structure": "a measured one from the Crystallography Open Database"}, "values": {"band_gap_eV": 6.22, "gap_type": "indirect", "valence_top_at": "Γ", "conduction_bottom_at": "near k = (0.38, 0, 1)", "least_direct_gap_eV": 6.46, "least_direct_gap_at": "Γ", "band_gap_with_spin_orbit_eV": 6.22}, "ground_state": {"method": "r²SCAN", "program": "dft", "energy_above_hull_meV_per_atom": 146, "band_gap_eV": 4.95, "magnetic_order": "none"}, "notes_on_the_results": {"notes": ["Spin–orbit coupling doesn't change the gap in r²SCAN on this structure, and so is taken not to change HSE06's.", "The remaining notes are on the crystal's structure and ground state.", "Its volume ends 7% smaller than in the measured structure from which it began, which is beyond the usual error.", "Another structure of this formula, a measured one (COD 4504376) in space group C2/c, lies 9 meV per atom below the crystal."], "on_the_method": {"known_error": "In our tests on 19 crystals other than halides to which it gave over 6 eV, HSE06 missed the measured gap, mostly an edge of absorption, by 0.65 eV on average, and was usually too narrow."}}, "run_times": {"this_property": ["HSE06 single point with band energies (30 atoms, 24 k-points, bands at 3 k-points): 37 s on 16 vCPUs (AMD EPYC).", "r²SCAN+SOC single point with band energies (30 atoms, 45 k-points, with a search for the band edges over many further k-points): 59 s on 16 vCPUs (AMD EPYC).", "Together these used 26 vCPU-minutes.", "Of these, the runs added for a study of the band edges with spin–orbit coupling (methods run: r²SCAN+SOC) used 16 vCPU-minutes.", "A calculation may also rest on runs that weren't added for it."]}}